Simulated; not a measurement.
{"material": "amorphous SiO₂/largely crystalline HfO₂ with an oxide layer of 75% Sn and 25% Ga", "family": "dipole layers between amorphous silica and largely crystalline hafnia", "design": {"dopant": "Sn", "codopant": "Ga", "share": 25}, "added_cations_1e14_per_cm2": {"Ga": 1.81, "Sn": 5.44}, "method": "Learned potentials made this structure. NEP89 quenched the two films, and PET-MAD relaxed them, and then, with every mass set to 25 u, melted the middle of the stack at 5000 K, held it at 3200 K for 4.5 ps, cooled it to 1400 K in 9 ps and then to 100 K, and relaxed it. r²SCAN at 500 eV (PAW, Γ point, dipole correction) then relaxed it for up to 12 steps, towards 0.12 eV/Å. Atoms tagged 0 stayed where the potentials put them, and those tagged 2 moved as one body. The undoped stacks' and crystalline oxides' values were calculated beforehand in the DFT code, with the same PAW files. A threshold shift is the vacuum step of a blank, which is the same stack with a layer of HfO₂, less this stack's.", "check_against_measurements": "This method missed its check: for six elements, differences between mean shifts were 0.32 V off, where 0.25 was allowed and predicting no change gives 0.44. That supports a large change's direction, and not its size. The other quantities are unchecked. No measured shift was compared for Ga. No measured shift was compared for Sn.", "limits": "There is no silicon channel, gate metal or fixed charge, and the layer was put at the interface by hand. The potentials have no explicit long-range electrostatics. PET-MAD's energies favour large dipoles more than r²SCAN's do, so it probably exaggerates differences between layers. The slab's free faces can set its gap. The melt's height is fixed by an assumed volume for each oxide, which the added thickness mostly repeats.", "note": "This is one small glass. Its step scatters from glass to glass by 0.6 to 1.2 V, depending on the layer, so only the mean of many is a prediction. A state's shares are as the DFT code divides it among the atoms, and another division would give other shares.", "zero_of_the_shifts": "The blank only adds HfO₂ to HfO₂, which should shift nothing, yet its vacuum step lies 0.26 ± 0.05 V from that of the stack with no layer, for an unknown cause. So the zero of these shifts is unsure by about that much, and those from the blank were mostly more negative than the measured ones.", "threshold_shift_of_all_cells_V": {"mean": 0.114, "standard_error": 0.069, "cells": 120, "mean_from_the_stack_with_no_layer": 0.375}, "r2SCAN": {"vacuum_step_hafnia_less_silica_eV": -1.611, "slab_gap_eV": 1.077, "highest_filled_state_shares": {"Si": 0.0, "O": 0.96, "Hf": 0.04, "Sn": 0.0, "Ga": 0.0}, "lowest_empty_state_shares": {"Si": 0.01, "O": 0.55, "Hf": 0.04, "Sn": 0.4, "Ga": 0.01}, "threshold_shift_V": 0.215, "largest_force_left_eV_per_angstrom": 1.301, "dopants": {"Ga": {"effective_coordination_number": 4.48, "oxygen_bond_angstrom": 1.918, "share_of_its_oxygens_on_Si": 0.11, "share_of_its_oxygens_on_Hf": 0.67}, "Sn": {"effective_coordination_number": 5.04, "oxygen_bond_angstrom": 2.041, "share_of_its_oxygens_on_Si": 0.57, "share_of_its_oxygens_on_Hf": 0.3}}, "Si_O_Si_bridges": 38, "oxygens_on_one_Si": 20, "O_O_bonds": 0}, "structure_from_the_learned_potentials": {"cell_angstrom": [10.5, 10.5, 29.0], "elements": "Si O O Si O O O O O O O O O O Si O O O O Si O Si O Si O O O Si O O Si O Si Si O O O O O Si O O Si Si Si Si Si O O O O O O Si Si O O O Si Si Si Si O O O O O O Si Si O O O O Hf O O Hf Hf O O Hf O O O O O Hf Hf O O Hf Hf O O Hf O O O O O Hf O O O Hf Hf Hf O O Hf O O O Hf O O O O O O O O Hf O Hf Hf Hf Hf O O O O O O O O Hf Hf Hf Hf O O O O O Sn O O O Sn Ga O O O O O O O O O Sn Sn O Sn Ga Sn", "tags": "10011111001101001000000010101101100110010001010000011001001111001111100122122122222111111222112121112121222112121222112211221121211122121222111111111111111111111111111", "positions_angstrom": [[6.101, 4.446, 9.424], [6.033, 1.217, 6.256], [3.886, 8.082, 8.572], [5.114, 3.421, 12.193], [0.151, 5.392, 17.567], [1.154, 2.048, 14.976], [10.466, 9.696, 10.456], [6.521, 0.261, 12.254], [4.447, 2.524, 7.983], [1.002, 2.716, 5.219], [4.238, 2.101, 12.499], [8.021, 1.824, 10.55], [8.086, 0.843, 7.942], [1.677, 7.664, 9.763], [3.244, 1.565, 8.512], [6.092, 9.52, 7.788], [0.123, 1.826, 10.853], [9.304, 9.105, 7.991], [6.905, 5.936, 5.985], [1.547, 9.244, 5.823], [5.449, 5.414, 8.235], [9.769, 4.477, 8.452], [0.288, 3.91, 7.352], [2.596, 6.413, 5.946], [7.8, 9.652, 10.129], [10.462, 9.365, 5.544], [9.311, 7.569, 10.399], [6.982, 0.121, 6.958], [4.289, 5.609, 15.572], [5.112, 3.95, 10.647], [2.14, 1.703, 5.834], [6.668, 3.078, 8.702], [7.288, 7.46, 13.249], [4.805, 9.402, 8.759], [7.857, 9.764, 5.89], [9.204, 3.023, 8.774], [3.305, 8.4, 15.919], [8.753, 5.523, 7.762], [1.642, 5.239, 5.348], [7.144, 1.467, 13.122], [5.622, 3.816, 6.084], [9.032, 7.354, 5.927], [8.516, 5.862, 6.198], [9.24, 2.241, 11.546], [4.952, 2.414, 6.432], [1.676, 1.855, 11.276], [9.152, 8.893, 6.356], [4.192, 6.049, 5.927], [2.104, 0.169, 5.282], [2.278, 7.878, 5.241], [9.487, 4.816, 5.337], [2.654, 1.903, 9.98], [1.982, 0.673, 12.333], [5.515, 5.344, 6.599], [2.284, 7.912, 8.323], [5.234, 9.596, 10.293], [2.138, 6.531, 7.501], [2.01, 1.713, 7.47], [9.214, 9.031, 9.644], [0.989, 6.795, 17.197], [3.686, 4.592, 14.527], [7.938, 2.127, 8.955], [3.814, 0.082, 8.35], [1.738, 9.137, 7.427], [10.304, 5.13, 9.792], [8.776, 1.498, 12.924], [7.303, 5.255, 10.067], [6.589, 8.176, 11.977], [6.576, 9.565, 11.184], [0.465, 4.179, 5.762], [3.65, 2.209, 5.485], [0.104, 6.278, 12.239], [7.381, 10.117, 23.714], [2.133, 3.106, 23.732], [0.764, 1.3, 18.982], [2.134, 10.11, 23.72], [4.577, 6.603, 23.781], [3.977, 2.941, 17.374], [6.006, 3.106, 22.24], [9.821, 3.11, 23.778], [7.381, 3.113, 23.708], [0.761, 10.111, 22.248], [9.822, 6.613, 23.772], [0.516, 9.751, 14.8], [9.415, 3.827, 11.977], [6.263, 7.523, 14.51], [7.752, 8.236, 18.917], [6.857, 0.324, 16.41], [1.974, 4.819, 19.34], [2.133, 6.613, 23.73], [4.577, 3.101, 23.776], [0.763, 3.112, 22.257], [3.46, 10.273, 17.145], [2.205, 3.955, 17.354], [10.146, 4.861, 21.962], [1.83, 8.327, 19.542], [2.169, 8.358, 21.768], [3.629, 9.001, 18.85], [0.993, 3.156, 19.908], [10.412, 2.152, 17.193], [7.418, 8.36, 21.763], [9.54, 8.428, 15.361], [10.144, 8.362, 21.956], [1.108, 6.518, 20.192], [2.172, 4.863, 21.775], [8.676, 8.361, 23.345], [3.425, 1.353, 23.353], [5.807, 8.371, 19.101], [8.848, 10.172, 16.193], [7.419, 4.868, 21.759], [5.028, 7.362, 16.032], [4.576, 10.103, 23.778], [1.0, 10.051, 20.075], [9.822, 10.111, 23.771], [8.672, 1.361, 23.342], [7.416, 1.362, 21.756], [2.914, 1.494, 18.313], [5.726, 6.668, 20.209], [10.145, 1.364, 21.958], [4.89, 1.354, 21.956], [3.887, 4.287, 19.184], [0.761, 7.247, 15.681], [4.895, 4.857, 21.965], [3.425, 8.353, 23.354], [1.813, 3.212, 12.266], [7.42, 1.353, 19.677], [8.673, 4.861, 23.345], [5.88, 4.9, 19.23], [6.007, 10.107, 22.246], [6.33, 3.058, 20.073], [8.493, 7.101, 16.443], [2.068, 4.829, 14.442], [2.169, 1.366, 21.768], [4.893, 8.355, 21.963], [0.163, 7.891, 18.165], [7.383, 6.612, 23.724], [9.328, 1.121, 19.456], [0.764, 6.612, 22.253], [6.012, 6.607, 22.25], [3.428, 4.854, 23.358], [8.825, 6.79, 18.28], [6.21, 10.256, 19.959], [5.593, 6.702, 17.805], [2.372, 6.676, 18.031], [5.689, 9.237, 17.057], [4.494, 4.622, 13.128], [0.758, 8.088, 11.411], [5.737, 3.909, 17.417], [6.81, 1.168, 14.671], [1.345, 10.368, 17.366], [8.879, 5.707, 11.117], [2.204, 9.021, 14.486], [3.775, 3.069, 15.206], [7.852, 5.034, 18.557], [6.604, 2.951, 12.694], [7.783, 6.013, 12.772], [7.394, 1.739, 17.655], [9.967, 4.366, 14.747], [3.192, 0.107, 14.986], [4.916, 1.166, 16.841], [8.625, 8.324, 13.666], [2.835, 1.684, 13.847], [0.68, 3.73, 16.132], [2.041, 8.219, 12.883], [7.681, 3.764, 16.724], [0.243, 0.645, 16.007], [0.554, 4.548, 13.097]]}, "structure_after_r2SCAN": {"cell_angstrom": [10.5, 10.5, 29.0], "elements": "Si O O Si O O O O O O O O O O Si O O O O Si O Si O Si O O O Si O O Si O Si Si O O O O O Si O O Si Si Si Si Si O O O O O O Si Si O O O Si Si Si Si O O O O O O Si Si O O O O Hf O O Hf Hf O O Hf O O O O O Hf Hf O O Hf Hf O O Hf O O O O O Hf O O O Hf Hf Hf O O Hf O O O Hf O O O O O O O O Hf O Hf Hf Hf Hf O O O O O O O O Hf Hf Hf Hf O O O O O Sn O O O Sn Ga O O O O O O O O O Sn Sn O Sn Ga Sn", "tags": "10011111001101001000000010101101100110010001010000011001001111001111100122122122222111111222112121112121222112121222112211221121211122121222111111111111111111111111111", "positions_angstrom": [[6.129, 4.459, 9.382], [6.033, 1.217, 6.256], [3.886, 8.082, 8.572], [5.137, 3.427, 12.092], [0.703, 5.589, 17.208], [1.312, 2.173, 14.918], [10.511, 9.703, 10.446], [6.517, 0.242, 12.234], [4.447, 2.524, 7.983], [1.002, 2.716, 5.219], [4.26, 2.113, 12.379], [7.983, 1.844, 10.513], [8.086, 0.843, 7.942], [1.687, 7.614, 9.764], [3.244, 1.565, 8.512], [6.092, 9.52, 7.788], [0.126, 1.85, 10.768], [9.304, 9.105, 7.991], [6.905, 5.936, 5.985], [1.547, 9.244, 5.823], [5.449, 5.414, 8.235], [9.769, 4.477, 8.452], [0.288, 3.91, 7.352], [2.596, 6.413, 5.946], [7.842, 9.663, 10.138], [10.462, 9.365, 5.544], [9.358, 7.58, 10.398], [6.982, 0.121, 6.958], [4.326, 5.684, 15.422], [5.128, 3.93, 10.564], [2.14, 1.703, 5.834], [6.704, 3.122, 8.626], [7.464, 7.513, 13.174], [4.805, 9.402, 8.759], [7.857, 9.764, 5.89], [9.22, 3.028, 8.813], [3.657, 8.534, 15.832], [8.753, 5.523, 7.762], [1.642, 5.239, 5.348], [7.192, 1.473, 13.008], [5.622, 3.816, 6.084], [9.032, 7.354, 5.927], [8.516, 5.862, 6.198], [9.244, 2.237, 11.454], [4.952, 2.414, 6.432], [1.662, 1.873, 11.22], [9.152, 8.893, 6.356], [4.192, 6.049, 5.927], [2.104, 0.169, 5.282], [2.278, 7.878, 5.241], [9.487, 4.816, 5.337], [2.669, 1.958, 9.97], [1.981, 0.679, 12.261], [5.515, 5.344, 6.599], [2.284, 7.912, 8.323], [5.244, 9.579, 10.294], [2.138, 6.531, 7.501], [2.01, 1.713, 7.47], [9.25, 9.045, 9.632], [1.6, 6.964, 16.925], [3.744, 4.628, 14.404], [7.934, 2.143, 8.909], [3.814, 0.082, 8.35], [1.738, 9.137, 7.427], [10.324, 5.113, 9.801], [8.824, 1.465, 12.822], [7.298, 5.256, 10.103], [6.629, 8.153, 11.949], [6.596, 9.548, 11.152], [0.465, 4.179, 5.762], [3.65, 2.209, 5.485], [0.166, 6.249, 12.293], [8.162, 10.135, 23.461], [2.914, 3.124, 23.478], [1.358, 1.338, 18.913], [2.914, 10.128, 23.466], [5.357, 6.62, 23.527], [4.558, 3.026, 17.11], [6.786, 3.124, 21.987], [10.601, 3.127, 23.524], [8.161, 3.131, 23.454], [1.541, 10.129, 21.995], [10.603, 6.631, 23.518], [0.855, 9.947, 14.619], [9.382, 3.809, 11.991], [6.535, 7.556, 14.499], [8.301, 8.331, 18.524], [7.23, 0.275, 16.227], [2.7, 4.836, 19.203], [2.914, 6.631, 23.477], [5.358, 3.118, 23.522], [1.543, 3.13, 22.004], [3.896, 10.394, 16.955], [2.698, 3.958, 17.274], [10.927, 4.878, 21.709], [2.462, 8.34, 19.358], [2.95, 8.376, 21.515], [4.178, 9.067, 18.637], [1.645, 3.232, 19.745], [10.442, 2.55, 17.08], [8.198, 8.378, 21.51], [9.948, 8.56, 14.983], [10.925, 8.38, 21.703], [1.793, 6.506, 19.932], [2.953, 4.881, 21.522], [9.456, 8.379, 23.092], [4.206, 1.371, 23.1], [6.39, 8.396, 18.895], [9.23, 10.251, 15.945], [8.2, 4.886, 21.506], [5.288, 7.332, 15.961], [5.357, 10.121, 23.525], [1.692, 10.094, 19.85], [10.603, 10.129, 23.518], [9.453, 1.379, 23.089], [8.197, 1.379, 21.503], [3.457, 1.616, 18.094], [6.592, 6.636, 19.927], [10.926, 1.382, 21.705], [5.67, 1.372, 21.703], [4.65, 4.342, 18.818], [1.296, 7.493, 15.427], [5.675, 4.875, 21.712], [4.206, 8.37, 23.1], [1.766, 3.203, 12.278], [8.042, 1.33, 19.47], [9.453, 4.878, 23.092], [6.602, 4.935, 18.878], [6.788, 10.124, 21.992], [7.077, 3.111, 19.748], [9.084, 7.209, 16.148], [2.059, 4.804, 14.409], [2.95, 1.383, 21.515], [5.674, 8.372, 21.709], [0.773, 7.993, 17.961], [8.163, 6.63, 23.471], [9.935, 1.096, 19.207], [1.544, 6.629, 22.0], [6.792, 6.625, 21.997], [4.209, 4.872, 23.105], [9.446, 6.912, 17.964], [6.836, 10.256, 19.712], [6.117, 6.652, 17.609], [2.985, 6.741, 17.739], [6.089, 9.22, 16.88], [4.471, 4.649, 12.983], [0.821, 8.11, 11.394], [6.529, 3.912, 16.929], [6.99, 1.203, 14.581], [1.672, 10.73, 17.176], [8.906, 5.732, 11.074], [2.45, 8.988, 14.438], [3.936, 3.116, 15.063], [8.616, 4.968, 18.024], [6.612, 2.959, 12.644], [7.941, 6.041, 12.789], [7.953, 1.717, 17.404], [9.873, 4.247, 15.034], [3.466, 0.18, 14.871], [5.403, 1.21, 16.684], [8.798, 8.468, 13.434], [2.908, 1.665, 13.721], [1.124, 3.874, 16.092], [2.17, 8.25, 12.801], [8.514, 3.483, 16.608], [0.425, 0.772, 15.888], [0.437, 4.481, 13.107]]}, "run_times": ["melt and quench of 2 cells with the learned potential PET-MAD, 64 runs (167 atoms): 2,105 to 6,058 s each on 4 vCPUs (AMD EPYC, Intel Xeon).", "r²SCAN relaxation, 128 runs (167 atoms): 113 to 1,350 s each on 16 vCPUs (AMD EPYC, Intel Xeon).", "HSE06 single point, 4 runs (167 atoms): 551 to 1,048 s each on 16 vCPUs (Intel Xeon)."]}